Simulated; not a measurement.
{"property": "core-level binding energies and their shifts (XPS)", "surface": "amorphous SiO₂ with 4.1 OH per nm²", "species": "Ru(chd)(CO)3 (tricarbonyl(1,3-cyclohexadiene)ruthenium), adsorbed whole. No atom of it is within bonding distance of the surface. It accepts 2 hydrogen bonds.", "structure_from": "r²SCAN+rVV10 in our DFT code relaxed it, after a search with a learned potential. It's the lowest structure found in which the adsorbate stays whole, and its reactions, which may lead lower, weren't searched for. In that functional it lies at -0.96 eV from the clean slab and the free adsorbate.", "series": ["Core levels after adsorption of compounds of Ru on amorphous SiO₂ with 4.1 OH per nm², changing the ligands", "Core levels after adsorption of Ru(chd)(CO)3 on hydroxylated amorphous oxides, changing the oxide", "Core levels after adsorption of Ru(chd)(CO)3 on the metals, nitrides and oxides that meet in selective deposition, changing the surface", "Core levels after adsorption of Ru(chd)(CO)3 on amorphous SiO₂, changing how the surface is ended"], "slab": "The slab was cut from a glass that the learned potential PET-MAD-S 1.6 quenched from the melt, and that r²SCAN+rVV10 relaxed to zero stress. Its lower part is held, and the cut bonds there are capped with H or OH. That potential chose which silanols to condense, and annealed the top, and r²SCAN+rVV10 then chose among several forms. Here its cell has 63 O, 29 Si, 20 H, Ru and 9 C in all, on 1.45 nm², which makes 0.69 of the added species per nm². This is one patch of 1.5 nm² of one glass, whose sites differ from each other and from other patches'. It has strained small rings, and hollows about 5 Å deep. The clean face is metastable, as a rearranged form of a slab of 101 atoms lies about 1.6 eV lower in r²SCAN+rVV10.", "definition": "A binding energy is the energy that takes one electron out of that atom's core shell, with the other electrons relaxed and the nuclei held, as in the main line of an X-ray photoelectron spectrum (XPS). It counts from the clean face's vacuum level, with the substrate's own lines held where they are on the clean face, as spectra are aligned in practice. A measured spectrum counts from the sample's Fermi level, and so lies several eV lower, so it's the distances between the lines here, the substrate's included, that compare with one. A shift is this line less the other, so that a positive one is a higher binding energy. Its initial-state part is the change in the depth of the shell's Kohn–Sham level without a hole, and its final-state part is the rest, which is negative where the hole is better screened. Satellites, multiplets and vibrations are left out.", "method": "Plane-wave PAW DFT in VASP 6.6.1, in r²SCAN, HSE06 and PBEsol, all on that one structure, with a cutoff of 450 eV, real-space projectors, Gaussian smearing of 0.05 eV, the Γ point, and the Coulomb kernel cut off across the vacuum. The PAW files are O, Si_GW, H, Ru and C. Each energy is the difference of two self-consistent total energies, with and without the hole (ΔSCF). The hole is spherical and has no spin, and the rest of the core is frozen. The runs have no spin. The electron leaves the slab. Our own classical correction turns the thin slab, with a hole in every cell, into a thick solid with one hole. It treats the hole as a charge in a layered dielectric (after Komsa and Pasquarello, Phys. Rev. Lett. 110, 095505, 2013), whose permittivity is the slab's own answer to a field in r²SCAN. With a hole the bands' fillings are held, with few or no empty bands, so VASP's warnings of too few bands and of their order are expected. The energy is minimised until a step gains under 3 meV, or for at most 16 steps (twice, if those still gain over 30), in PBEsol from the ground state's orbitals, and then in each other functional from the last one's. That aims at the state which grows out of the ground state, though where the hole pulls an empty level down, electrons can drift into it. Charges are Bader's, from critic2, and count the hole's own. They're only a rough guide to a shift, since a hole makes its atom's basin swell, and the border between two atoms of one element moves easily. So a species' gain of Bader electrons overstates what the hole draws from the slab, most of all where its atom is bonded to the surface. A bond here is a distance within about 0.4 Å of the sum of two covalent radii.", "scale": "The calculation gives only differences, so each functional is made to match one measured line of each element, which no shift depends on: Ru 3d5/2 at 280 eV from the Fermi level in ruthenium (as given by the X-Ray Data Booklet), with HSE06 made to match r²SCAN on RuCp2 gas instead; O 1s at 539.9 eV in H2O gas (as given by Ozaki et al., 2016); C 1s at 290.84 eV in CH4 gas (as given by Wang and Chong, 2025); Si 2p3/2 at 107.1 eV in SiH4 gas (our estimate from the 107.3 eV that Ozaki et al., 2016 give for Si 2p, which we take for the doublet's centre). ", "known_errors": "Our lab check was on OH, water and small molecules on oxides, half of them on TiO₂. r²SCAN missed 14 measured shifts between two lines of one element in one sample by 0.30 eV on average, or 11% of their mean size (HSE06 by 0.31 eV and PBEsol by 0.29 eV), and by 1.1 at most, and had the right sign in 14 of the 14 of 0.2 eV or more. It missed 4 distances between lines of unlike elements by 0.34 eV on average, or 0.16% (HSE06 by 0.26 eV and PBEsol by 0.53 eV), and by 0.5 at most. That met our own marks. It had no case like this one, with such a species on this sort of substrate, so these values' errors may be larger. A transition metal's own line in a compound is less sure: r²SCAN missed 6 measured shifts of Ti, Cr, Fe and Co between gases by 0.45 eV on average, or 18% (HSE06 by 0.30 eV). The scale of Ru is set in a metallic crystal, and carries over to other materials less well. On such scales r²SCAN's binding energies of gases were off from measurements by -0.1 to +0.1 eV for Sn, -1.2 to -0.3 eV for Ti, -1.1 to -0.3 eV for Cr, +0.3 to +0.4 eV for Fe and +0.2 to +0.9 eV for Co (at most 0.3%), and no other element was tested. A distance between such a line and another element's has that error too, and shifts between like compounds should be surer. On the molecules by which we chose the PAW files, r²SCAN's shifts differed on average from those of all-electron PySCF, whose whole core relaxes, by 0.34 eV for Ru (5%; 3 molecules; 0.07 eV in the final-state part alone), 0.03 eV for O (2%; 8 molecules; 0.05 eV in the final-state part alone), 0.05 eV for C (1%; 10 molecules; 0.03 eV in the final-state part alone) and 0.18 eV for Si (7%; 6 molecules; 0.11 eV in the final-state part alone). In tests on a few insulators and semiconductors, a line moved by 0.03 eV on average and 0.16 at most with the holes twice as far apart, at the same coverage (21 holes, in PBEsol); by 0.03 eV on average and 0.10 at most with a thicker slab (9 holes, in PBEsol); by 0.01 eV on average and 0.08 at most with a finer k-mesh (15 holes, in PBEsol); by 0.03 eV on average and 0.13 at most with a cutoff of 600 eV and exact projectors (9 holes, in r²SCAN). Between our thin slabs of one compound, the distance of the substrate's own lines from each other varies by up to about 0.4 eV (0.7 in SrTiO₃). No shift of a surface species from a free molecule was checked against measurements, and such a one also has the error of the face's vacuum level. The lines are for this coverage, and include the field of the species in the other cells. In three PBEsol tests outside metals, a quarter of the coverage moved a line by 0.14 to 0.37 eV, or 14 to 27% of the species' change to the vacuum level. A line also depends on its structure: bonds 0.02 Å shorter moved one molecule's Hf 4f by 0.22 eV.", "substrate": {"about": "Its own lines are of a hole on one atom near the clean slab's middle, which is only 5 Å under its outermost atoms, moved by their initial-state shifts to the mean of that element's atoms there.", "binding_energy_eV": {"Si 2p3/2": {"r²SCAN": 108.86, "HSE06": 108.91, "PBEsol": 108.59}, "O 1s": {"r²SCAN": 538.2, "HSE06": 538.17, "PBEsol": 538.16}}, "standard_deviation_of_those_atoms'_levels_in_r²SCAN_eV": {"Si": 0.18, "O": 0.16}, "electronic_permittivity_in_the_slab's_middle_in_r²SCAN": 2.3, "change_of_the_vacuum_level_from_the_clean_face's_in_r²SCAN_eV": -0.22}, "lines": [{"line": "Ru 3d5/2", "atom": "Ru1", "which_is": "Ru in Ru(chd)(CO)3 (which has no bond to the surface), bonded to 7 C", "atoms_like_it_with_itself": 1, "bond_lengths_ang": {"C": "1.86 to 2.23"}, "height_over_the_clean_face's_outermost_heavy_atom_ang": 0.0, "binding_energy_eV": {"r²SCAN": 287.14, "HSE06": 286.97, "PBEsol": 286.9}, "shifts": [{"from": "free Ru(chd)(CO)3's Ru bonded to 7 C", "eV": {"r²SCAN": -0.28, "HSE06": -0.3, "PBEsol": -0.33}, "initial-state_part_in_r²SCAN_eV": 0.41, "final-state_part_in_r²SCAN_eV": -0.69}], "in_r²SCAN": {"bader_charge_without_and_with_the_hole_e": [0.75, 0.36], "species'_gain_of_bader_electrons_with_the_hole": 0.05, "correction_for_the_hole's_images_already_included_eV": 2.37}}, {"line": "O 1s", "atom": "O2", "which_is": "O in Ru(chd)(CO)3 (which has no bond to the surface), bonded to C", "atoms_like_it_with_itself": 3, "bond_lengths_ang": {"C": [1.14]}, "height_over_the_clean_face's_outermost_heavy_atom_ang": -2.9, "binding_energy_eV": {"r²SCAN": 538.73, "HSE06": 538.78, "PBEsol": 538.69}, "shifts": [{"from": "the substrate's own line", "eV": {"r²SCAN": 0.53, "HSE06": 0.61, "PBEsol": 0.53}, "initial-state_part_in_r²SCAN_eV": 1.39, "final-state_part_in_r²SCAN_eV": -0.86}, {"from": "free Ru(chd)(CO)3's O bonded to C", "eV": {"r²SCAN": -0.45, "HSE06": -0.47, "PBEsol": -0.51}, "initial-state_part_in_r²SCAN_eV": 0.36, "final-state_part_in_r²SCAN_eV": -0.81}], "in_r²SCAN": {"bader_charge_without_and_with_the_hole_e": [-1.16, -0.69], "species'_gain_of_bader_electrons_with_the_hole": 0.05, "range_of_the_like_atoms'_initial-state_shifts_from_this_one_eV": [-0.01], "correction_for_the_hole's_images_already_included_eV": 2.28}}, {"line": "C 1s", "atom": "C3", "which_is": "C in Ru(chd)(CO)3 (which has no bond to the surface), bonded to O and Ru", "atoms_like_it_with_itself": 2, "bond_lengths_ang": {"O": [1.14], "Ru": [1.93]}, "height_over_the_clean_face's_outermost_heavy_atom_ang": 0.6, "binding_energy_eV": {"r²SCAN": 292.76, "HSE06": 293.17, "PBEsol": 292.7}, "shifts": [{"from": "free Ru(chd)(CO)3's C bonded to O and Ru", "eV": {"r²SCAN": -0.28, "HSE06": -0.29, "PBEsol": -0.32}, "initial-state_part_in_r²SCAN_eV": 0.33, "final-state_part_in_r²SCAN_eV": -0.61}], "in_r²SCAN": {"bader_charge_without_and_with_the_hole_e": [1.01, 0.45], "species'_gain_of_bader_electrons_with_the_hole": 0.06, "correction_for_the_hole's_images_already_included_eV": 2.38}}, {"line": "C 1s", "atom": "C4", "which_is": "C in Ru(chd)(CO)3 (which has no bond to the surface), bonded to O and Ru", "atoms_like_it_with_itself": 1, "bond_lengths_ang": {"O": [1.17], "Ru": [1.86]}, "height_over_the_clean_face's_outermost_heavy_atom_ang": -0.2, "binding_energy_eV": {"r²SCAN": 292.8, "HSE06": 293.2, "PBEsol": 292.74}, "shifts": [{"from": "free Ru(chd)(CO)3's C bonded to O and Ru", "eV": {"r²SCAN": -0.28, "HSE06": -0.31, "PBEsol": -0.33}, "initial-state_part_in_r²SCAN_eV": 0.73, "final-state_part_in_r²SCAN_eV": -1.01}], "in_r²SCAN": {"bader_charge_without_and_with_the_hole_e": [0.91, 0.31], "species'_gain_of_bader_electrons_with_the_hole": 0.06, "correction_for_the_hole's_images_already_included_eV": 2.36}}, {"line": "C 1s", "atom": "C5", "which_is": "C in Ru(chd)(CO)3 (which has no bond to the surface), bonded to H, 2 C and Ru", "atoms_like_it_with_itself": 4, "bond_lengths_ang": {"H": [1.09], "C": [1.43, 1.51], "Ru": [2.23]}, "height_over_the_clean_face's_outermost_heavy_atom_ang": 2.1, "binding_energy_eV": {"r²SCAN": 289.79, "HSE06": 289.78, "PBEsol": 289.91}, "shifts": [{"from": "free Ru(chd)(CO)3's C bonded to H, 2 C and Ru (the one at 290.13 eV in r²SCAN, 1.43, 1.51 and 2.22 Å from its heavy neighbours)", "eV": {"HSE06": -0.36, "PBEsol": -0.39}, "initial-state_part_in_r²SCAN_eV": 0.3, "final-state_part_in_r²SCAN_eV": -0.64}], "in_r²SCAN": {"bader_charge_without_and_with_the_hole_e": [-0.17, -1.17], "species'_gain_of_bader_electrons_with_the_hole": 0.05, "range_of_the_like_atoms'_initial-state_shifts_from_this_one_eV": [-0.09], "correction_for_the_hole's_images_already_included_eV": 2.45}}, {"line": "C 1s", "atom": "C6", "which_is": "C in Ru(chd)(CO)3 (which has no bond to the surface), bonded to 2 H and 2 C", "atoms_like_it_with_itself": 2, "bond_lengths_ang": {"H": [1.09, 1.1], "C": [1.51, 1.54]}, "height_over_the_clean_face's_outermost_heavy_atom_ang": 0.9, "binding_energy_eV": {"r²SCAN": 290.13, "HSE06": 290.1, "PBEsol": 290.13}, "shifts": [{"from": "free Ru(chd)(CO)3's C bonded to 2 H and 2 C", "eV": {"r²SCAN": -0.47, "HSE06": -0.48, "PBEsol": -0.53}, "initial-state_part_in_r²SCAN_eV": 0.18, "final-state_part_in_r²SCAN_eV": -0.65}], "in_r²SCAN": {"bader_charge_without_and_with_the_hole_e": [0.01, -1.08], "species'_gain_of_bader_electrons_with_the_hole": 0.05, "range_of_the_like_atoms'_initial-state_shifts_from_this_one_eV": [0.0, 0.06], "correction_for_the_hole's_images_already_included_eV": 2.42}}], "agreement_of_the_functionals": {"shifts_whose_sign_they_agree_on": 7, "shifts_whose_sign_they_disagree_on": 0, "their_mean_span": "0.06 eV, or 15% of the shifts' mean size"}, "clean_face's_top_atoms'_binding_energies_in_r²SCAN_eV": ["O bonded to H and Si, 0.0 Å deep: 537.80", "O bonded to H and Si, 0.4 Å deep: 538.92", "O bonded to 2 Si, 2.8 Å deep: 538.15"], "structure": {"about": "In Å, with z along the outward normal. The atoms with lines are numbered, and the rest of the species and the slab's nearest atoms follow.", "cell_ang": [[12.048, 0.0, 0.0], [-0.184, 12.041, 0.0], [0.0, 0.0, 24.0]], "atoms": ["Ru1 0.00 0.00 0.00", "O2 0.74 -0.43 -2.94", "C3 0.37 -1.79 0.61", "C4 -1.84 -0.13 -0.18", "C5 -0.01 0.80 2.08", "C6 -0.78 2.86 0.87", "C -0.87 2.04 2.16", "C 1.31 0.90 1.52", "C 1.39 1.67 0.34", "C 0.16 2.22 -0.13", "H -0.43 3.88 1.08", "H -1.77 2.98 0.42", "H -0.56 2.63 3.02", "H -1.91 1.74 2.36", "H -0.13 0.09 2.89", "H 2.16 0.34 1.88", "H 2.31 1.73 -0.23", "H 0.17 2.67 -1.11", "O -3.01 -0.16 -0.24", "O 0.55 -2.82 1.08", "C 0.49 -0.30 -1.83", "H -4.00 1.33 -0.29", "H -4.04 -1.85 -0.16", "H -7.98 0.29 -0.17", "O -7.32 1.78 -0.56", "O -1.67 3.77 -2.44", "O -3.51 4.44 -0.79", "O -8.60 4.04 -0.85", "O -8.20 -0.65 -0.01", "O -4.64 2.06 -0.29", "O -1.73 -1.48 -3.97", "O 3.41 11.41 -2.65", "O -4.34 -2.71 -0.47", "Si -7.45 3.12 -1.48", "O 2.47 9.39 -1.24", "O 0.95 7.32 -1.26", "Si -2.45 5.08 -1.83", "O -1.96 1.18 -3.53", "O 2.71 11.28 -5.38", "Si -4.52 3.29 -1.35", "H -6.40 1.67 -0.24", "O 0.57 12.40 -6.21", "O -1.34 6.12 -1.31", "Si -2.35 -0.08 -4.52", "Si -2.46 2.73 -3.43"]}, "run_times": ["the ground state of a slab in VASP, in PBEsol and then r²SCAN and then HSE06, with its answer to a field (122 atoms): 1,362 s on 16 vCPUs (AMD EPYC).", "a core hole of a slab in VASP, in PBEsol and then r²SCAN and then HSE06, 6 runs (122 atoms): 585 to 939 s each on 16 vCPUs (AMD EPYC, Intel Xeon)."]}